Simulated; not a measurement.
{"material": "amorphous SiO₂/largely crystalline HfO₂ with an oxide layer of 75% Dy and 25% Gd", "family": "dipole layers between amorphous silica and largely crystalline hafnia", "design": {"dopant": "Gd", "codopant": "Dy", "share": 75}, "added_cations_1e14_per_cm2": {"Dy": 5.44, "Gd": 1.81}, "method": "Learned potentials made this structure. NEP89 quenched the two films, and PET-MAD relaxed them, and then, with every mass set to 25 u, melted the middle of the stack at 5000 K, held it at 3200 K for 4.5 ps, cooled it to 1400 K in 9 ps and then to 100 K, and relaxed it. r²SCAN in VASP at 420 eV (PAW, Γ point, dipole correction) then relaxed it for up to 12 steps, towards 0.12 eV/Å. Atoms tagged 0 stayed where the potentials put them, and those tagged 2 moved as one body. A threshold shift is the vacuum step of a blank, which is the same stack with a layer of HfO₂, less this stack's. The learned potential is poor for open 4f shells, so it melted Y in place of Dy, and only the DFT relaxation tells the two apart. There Dy is trivalent, with its 4f electrons held in the core, so their levels are left out of the gap. The learned potential is poor for open 4f shells, so it melted Y in place of Gd, and only the DFT relaxation tells the two apart. There Gd is trivalent, with its 4f electrons held in the core, so their levels are left out of the gap. Our DFT code has no PAW file of Eu, Gd or Yb with 4f in the core, so VASP calculated these cells. The undoped ones are our DFT code's.", "check_against_measurements": "This method missed its check: for six elements, differences between mean shifts were 0.32 V off, where 0.25 was allowed and predicting no change gives 0.44. That supports a large change's direction, and not its size. The other quantities are unchecked. Measured with Dy alone, in other stacks: about −0.25 V from a 1 nm cap, of which an unknown share reached the interface (Van Elshocht et al., Journal of Vacuum Science and Technology B 27, 209, 2009). Measured with Gd alone, in other stacks: about −0.35 V from a cap of unknown dose, though +0.11 V without the gate's silicon overlayer (Caraveo-Frescas et al., Applied Physics Letters, 2012).", "limits": "There is no silicon channel, gate metal or fixed charge, and the layer was put at the interface by hand. The potentials have no explicit long-range electrostatics. PET-MAD's energies favour large dipoles more than r²SCAN's do, so it probably exaggerates differences between layers. The slab's free faces can set its gap. The melt's height is fixed by an assumed volume for each oxide, which the added thickness mostly repeats.", "note": "This is one small glass. Its step scatters from glass to glass by 0.6 to 1.2 V, depending on the layer, so only the mean of many is a prediction. A state's shares are of its weight inside VASP's PAW spheres, and another division would give other shares.", "caution": "Some of these results are doubtful; see the notes after them.", "zero_of_the_shifts": "The blank only adds HfO₂ to HfO₂, which should shift nothing, yet its vacuum step lies 0.26 ± 0.05 V from that of the stack with no layer, for an unknown cause. So the zero of these shifts is unsure by about that much, and those from the blank were mostly more negative than the measured ones.", "threshold_shift_of_all_cells_V": {"mean": -0.451, "standard_error": 0.075, "cells": 128, "mean_from_the_stack_with_no_layer": -0.186}, "r2SCAN": {"vacuum_step_hafnia_less_silica_eV": -0.865, "slab_gap_eV": 4.216, "highest_filled_state_shares": {"Si": 0.0, "O": 0.87, "Hf": 0.06, "Dy": 0.05, "Gd": 0.02}, "lowest_empty_state_shares": {"Si": 0.0, "O": 0.14, "Hf": 0.81, "Dy": 0.02, "Gd": 0.03}, "threshold_shift_V": -1.227, "largest_force_left_eV_per_angstrom": 0.197, "dopants": {"Dy": {"effective_coordination_number": 4.9, "oxygen_bond_angstrom": 2.263, "share_of_its_oxygens_on_Si": 0.56, "share_of_its_oxygens_on_Hf": 0.44}, "Gd": {"effective_coordination_number": 4.49, "oxygen_bond_angstrom": 2.294, "share_of_its_oxygens_on_Si": 0.44, "share_of_its_oxygens_on_Hf": 0.44}}, "Si_O_Si_bridges": 39, "oxygens_on_one_Si": 18, "O_O_bonds": 0}, "structure_from_the_learned_potentials": {"cell_angstrom": [10.5, 10.5, 29.0], "elements": "Si O Si Si Si O O O O Si O O Si O O O O O Si O O Si O O Si Si O Si O Si O O O O Si O O Si O Si O O O Si Si O Si Si Si O Si O O O Si O O O O O O O O Si O O O O O Si O O O Hf Hf Hf Hf Hf Hf O Hf O Hf O O O O O Hf Hf O O O O Hf O O O Hf O O O O O Hf O O O O Hf Hf Hf Hf O O O O O O O O Hf O Hf O O O Hf O O O O Hf O O O O Hf O Hf O O Hf O Dy O Dy O Dy O Gd O O Dy Dy Dy O O O O O O O Gd", "tags": "11110110001110111110001100100110001001000111100100111100011001000011011112122121111121212221122221111212121121221211221111211221112211222222122211111111111111111111", "positions_angstrom": [[9.396, 8.602, 11.651], [8.452, 9.93, 11.955], [5.035, 5.076, 11.75], [2.681, 7.92, 9.262], [8.864, 7.868, 6.286], [10.169, 1.757, 11.684], [2.156, 7.53, 10.738], [5.533, 2.681, 6.624], [7.373, 4.471, 5.984], [2.384, 2.802, 8.839], [0.303, 9.089, 12.316], [9.079, 3.691, 10.218], [7.455, 6.595, 13.11], [10.433, 10.126, 8.514], [1.812, 7.342, 13.305], [8.513, 1.159, 9.631], [9.363, 8.228, 10.082], [3.238, 1.635, 9.595], [7.999, 7.595, 9.38], [9.747, 3.645, 5.335], [7.304, 3.575, 8.428], [9.928, 2.061, 5.715], [4.644, 3.57, 12.226], [10.14, 8.042, 14.628], [4.35, 5.27, 8.744], [6.373, 3.944, 7.134], [6.518, 5.518, 12.272], [0.784, 9.171, 7.502], [3.167, 4.187, 8.624], [0.882, 8.676, 13.822], [0.248, 4.328, 12.106], [6.188, 0.344, 5.605], [8.029, 0.079, 7.45], [1.421, 7.861, 8.188], [10.492, 3.211, 10.998], [2.064, 2.247, 7.376], [4.922, 0.519, 7.957], [3.859, 2.917, 13.587], [10.311, 8.581, 6.365], [8.949, 4.845, 6.116], [3.718, 6.763, 8.823], [8.24, 5.718, 14.255], [6.646, 7.907, 13.422], [8.548, 4.581, 8.985], [4.191, 0.332, 9.386], [1.906, 10.106, 6.819], [2.13, 1.106, 6.242], [9.024, 0.933, 12.521], [5.07, 1.144, 6.457], [5.334, 5.141, 7.475], [3.003, 7.479, 12.14], [3.938, 8.74, 12.324], [3.403, 9.398, 9.357], [8.001, 5.958, 9.565], [7.746, 10.481, 5.844], [3.649, 1.097, 5.659], [9.071, 6.394, 5.611], [5.189, 4.916, 10.112], [5.378, 0.506, 10.498], [9.815, 1.931, 7.344], [0.899, 1.515, 5.244], [8.86, 7.158, 12.304], [9.45, 4.824, 7.673], [9.256, 0.728, 8.283], [8.181, 7.773, 7.771], [7.981, 8.925, 5.405], [9.586, 0.712, 14.008], [7.631, 1.8, 12.509], [8.751, 1.072, 5.127], [1.044, 5.243, 16.57], [6.739, 8.194, 10.16], [1.091, 3.073, 9.799], [2.017, 9.07, 18.892], [7.15, 9.002, 23.444], [4.292, 4.372, 16.578], [8.9, 6.418, 22.345], [5.398, 1.166, 22.342], [3.508, 5.166, 19.696], [5.398, 6.415, 22.346], [3.804, 0.773, 18.181], [7.361, 5.05, 19.799], [5.455, 8.969, 19.256], [8.668, 2.285, 18.191], [3.787, 8.932, 16.63], [1.897, 10.296, 23.813], [8.944, 1.383, 16.355], [0.153, 5.009, 21.865], [1.907, 6.305, 20.205], [0.149, 9.004, 23.444], [1.898, 6.416, 22.349], [0.145, 10.258, 21.86], [2.024, 0.898, 20.101], [9.183, 3.825, 19.458], [3.647, 10.253, 21.858], [0.149, 3.752, 23.446], [7.15, 2.279, 22.054], [1.896, 2.602, 23.87], [5.814, 5.589, 15.988], [7.741, 5.703, 16.354], [0.035, 9.537, 17.322], [6.833, 3.231, 19.149], [8.9, 7.853, 23.871], [4.0, 5.998, 17.912], [5.398, 10.294, 23.815], [7.29, 9.998, 19.788], [0.15, 7.534, 22.054], [5.326, 2.521, 16.56], [7.114, 0.746, 18.186], [8.897, 10.295, 23.819], [3.659, 9.98, 19.72], [8.9, 1.166, 22.344], [3.649, 9.002, 23.443], [0.072, 10.215, 19.315], [1.898, 7.856, 23.873], [5.351, 0.879, 20.282], [8.927, 9.037, 19.419], [7.151, 10.252, 21.859], [3.648, 7.528, 22.057], [7.103, 6.128, 18.218], [8.965, 6.236, 20.299], [1.714, 3.812, 19.617], [5.489, 1.969, 18.573], [0.148, 2.286, 22.051], [2.116, 2.223, 18.389], [2.189, 4.171, 17.002], [7.15, 7.529, 22.055], [8.896, 5.044, 23.816], [1.797, 8.63, 16.805], [8.844, 0.975, 20.123], [2.219, 1.555, 16.393], [5.399, 2.602, 23.868], [3.645, 5.001, 21.863], [0.147, 5.16, 19.717], [4.03, 3.42, 18.655], [7.146, 5.003, 21.86], [3.648, 2.279, 22.055], [5.397, 5.044, 23.818], [3.647, 3.751, 23.446], [8.9, 2.603, 23.872], [1.896, 1.168, 22.34], [5.384, 5.833, 20.273], [5.399, 7.853, 23.869], [7.149, 3.75, 23.444], [1.898, 5.045, 23.825], [8.654, 9.614, 15.871], [6.537, 0.068, 15.443], [6.907, 2.153, 10.475], [1.73, 9.613, 14.825], [10.453, 5.83, 13.584], [3.852, 4.127, 14.679], [7.127, 2.042, 15.133], [1.653, 6.727, 16.248], [0.171, 1.593, 18.385], [4.217, 0.467, 15.756], [5.969, 9.258, 11.895], [5.505, 7.599, 17.424], [0.361, 4.51, 15.251], [3.86, 6.095, 12.143], [8.029, 3.733, 16.718], [2.342, 2.379, 13.473], [10.428, 5.511, 17.709], [4.864, 1.713, 14.019], [7.556, 7.807, 16.394], [0.786, 2.085, 14.923]]}, "structure_after_r2SCAN": {"cell_angstrom": [10.5, 10.5, 29.0], "elements": "Si O Si Si Si O O O O Si O O Si O O O O O Si O O Si O O Si Si O Si O Si O O O O Si O O Si O Si O O O Si Si O Si Si Si O Si O O O Si O O O O O O O O Si O O O O O Si O O O Hf Hf Hf Hf Hf Hf O Hf O Hf O O O O O Hf Hf O O O O Hf O O O Hf O O O O O Hf O O O O Hf Hf Hf Hf O O O O O O O O Hf O Hf O O O Hf O O O O Hf O O O O Hf O Hf O O Hf O Dy O Dy O Dy O Gd O O Dy Dy Dy O O O O O O O Gd", "tags": "11110110001110111110001100100110001001000111100100111100011001000011011112122121111121212221122221111212121121221211221111211221112211222222122211111111111111111111", "positions_angstrom": [[9.543, 8.452, 11.589], [8.65, 9.804, 11.921], [5.178, 4.856, 11.692], [2.682, 7.906, 9.264], [8.864, 7.868, 6.286], [10.305, 1.621, 11.419], [2.268, 7.396, 10.743], [5.533, 2.681, 6.624], [7.373, 4.471, 5.984], [2.384, 2.802, 8.839], [0.473, 8.919, 12.238], [9.093, 3.693, 10.212], [7.62, 6.402, 13.011], [10.433, 10.126, 8.514], [1.981, 7.135, 13.242], [8.489, 1.154, 9.619], [9.486, 8.113, 10.018], [3.241, 1.631, 9.6], [8.044, 7.584, 9.383], [9.747, 3.645, 5.335], [7.304, 3.575, 8.428], [9.928, 2.061, 5.715], [4.951, 3.241, 11.979], [10.324, 7.858, 14.524], [4.35, 5.27, 8.744], [6.373, 3.944, 7.134], [6.651, 5.309, 12.219], [0.784, 9.171, 7.502], [3.167, 4.187, 8.624], [1.073, 8.478, 13.712], [0.367, 4.168, 12.052], [6.188, 0.344, 5.605], [8.029, 0.079, 7.45], [1.421, 7.861, 8.188], [10.515, 3.146, 10.894], [2.064, 2.247, 7.376], [4.922, 0.519, 7.957], [4.191, 2.385, 13.272], [10.311, 8.581, 6.365], [8.949, 4.845, 6.116], [3.718, 6.763, 8.823], [8.468, 5.483, 14.095], [6.799, 7.698, 13.364], [8.541, 4.572, 8.984], [4.191, 0.312, 9.392], [1.906, 10.106, 6.819], [2.13, 1.106, 6.242], [9.202, 0.845, 12.322], [5.07, 1.144, 6.457], [5.334, 5.141, 7.475], [3.184, 7.235, 12.093], [4.164, 8.461, 12.282], [3.357, 9.401, 9.361], [7.975, 5.947, 9.551], [7.746, 10.481, 5.844], [3.649, 1.097, 5.659], [9.071, 6.394, 5.611], [5.242, 4.878, 10.057], [5.387, 0.426, 10.493], [9.815, 1.931, 7.344], [0.899, 1.515, 5.244], [9.013, 7.005, 12.224], [9.45, 4.824, 7.673], [9.256, 0.728, 8.283], [8.181, 7.773, 7.771], [7.981, 8.925, 5.405], [9.815, 0.806, 13.812], [7.787, 1.673, 12.396], [8.751, 1.072, 5.127], [1.488, 4.9, 16.343], [6.866, 8.243, 10.232], [1.063, 3.11, 9.678], [2.521, 8.571, 18.66], [7.683, 8.4, 23.21], [4.72, 3.793, 16.363], [9.433, 5.816, 22.111], [5.931, 0.564, 22.108], [4.024, 4.592, 19.481], [5.931, 5.814, 22.112], [4.332, 0.228, 17.99], [7.88, 4.483, 19.572], [5.919, 8.39, 19.059], [9.189, 1.704, 18.098], [4.226, 8.484, 16.359], [2.43, 9.695, 23.579], [9.454, 0.888, 16.276], [0.686, 4.407, 21.632], [2.443, 5.736, 20.001], [0.682, 8.403, 23.21], [2.431, 5.814, 22.115], [0.679, 9.657, 21.626], [2.574, 0.342, 19.917], [9.725, 3.306, 19.191], [4.18, 9.652, 21.624], [0.682, 3.151, 23.212], [7.683, 1.677, 21.82], [2.43, 2.001, 23.636], [6.198, 5.051, 15.802], [8.103, 5.212, 16.174], [0.459, 9.032, 17.21], [7.361, 2.631, 18.976], [9.433, 7.252, 23.638], [4.421, 5.433, 17.711], [5.931, 9.693, 23.581], [7.733, 9.412, 19.573], [0.683, 6.933, 21.82], [5.816, 1.965, 16.33], [7.59, 0.137, 17.949], [9.43, 9.693, 23.585], [4.175, 9.438, 19.513], [9.433, 0.565, 22.11], [4.182, 8.4, 23.209], [0.54, 9.648, 19.154], [2.432, 7.254, 23.639], [5.891, 0.306, 20.046], [9.389, 8.484, 19.256], [7.684, 9.65, 21.625], [4.181, 6.927, 21.823], [7.511, 5.564, 18.025], [9.473, 5.658, 20.078], [2.232, 3.287, 19.318], [6.002, 1.413, 18.332], [0.681, 1.685, 21.818], [2.624, 1.624, 18.234], [2.625, 3.764, 16.606], [7.683, 6.927, 21.821], [9.429, 4.443, 23.582], [2.239, 8.272, 16.592], [9.323, 0.413, 19.889], [2.754, 1.122, 16.236], [5.932, 2.001, 23.635], [4.178, 4.4, 21.629], [0.677, 4.643, 19.504], [4.528, 2.867, 18.391], [7.679, 4.401, 21.627], [4.181, 1.678, 21.821], [5.93, 4.442, 23.584], [4.18, 3.149, 23.212], [9.433, 2.002, 23.638], [2.429, 0.566, 22.107], [5.902, 5.238, 20.055], [5.932, 7.252, 23.635], [7.682, 3.149, 23.21], [2.432, 4.444, 23.591], [8.951, 9.129, 15.873], [7.01, -0.336, 15.146], [6.849, 2.106, 10.489], [1.954, 9.39, 14.701], [10.654, 5.639, 13.499], [4.422, 3.465, 14.463], [7.786, 1.669, 14.972], [2.043, 6.401, 15.992], [0.694, 1.037, 18.263], [4.757, 0.014, 15.528], [6.11, 9.28, 12.034], [5.85, 7.06, 17.213], [0.653, 4.25, 15.07], [3.945, 5.787, 12.154], [8.505, 3.281, 16.526], [2.608, 2.096, 13.182], [10.974, 5.139, 17.571], [5.025, 1.0, 13.522], [7.862, 7.334, 16.295], [1.228, 1.803, 14.809]]}, "notes_on_the_results": {"known_limit": "Where our DFT code holds a lanthanide's 4f shell in the core, it uses pslibrary's PAW files with an added f projector. That projector was set by agreement with VASP, so a repeat in VASP isn't wholly independent. "}, "run_times": ["melt and quench of 2 cells with the learned potential PET-MAD, 64 runs (164 atoms): 3,601 to 6,739 s each on 4 vCPUs (AMD EPYC).", "r²SCAN relaxation in VASP, 128 runs (164 atoms): 1,107 to 6,938 s each on 16 vCPUs (AMD EPYC, Intel Xeon).", "HSE06 single point in VASP, 4 runs (164 atoms): 1,391 to 2,169 s each on 16 vCPUs (AMD EPYC, Intel Xeon)."]}